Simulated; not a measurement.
{"material": "amorphous Nd₂O₃ on 3C-SiC", "family": "amorphous insulators on silicon, germanium and other cubic channels", "design": {"channel": "3C-SiC", "host": "Nd", "guest": null, "share": 0.4, "nitrogen": 0}, "what": "band alignment of amorphous Nd₂O₃ and 3C-SiC(001), as the mean of 10 stacks", "method": "A stack is periodic, with two abrupt interfaces on 3C-SiC(001), and has no native oxide, interlayer, hydrogen or fixed charge. Both of the channel's faces end in Si. The insulator has just enough extra anions to take the electrons of the faces' cut bonds. The insulator was melted and quenched between the faces by the learned potential PET-MAD, with every mass set to 25 u, under restraints that keep the channel whole, its back bonds free of anions, the anions apart and the film unpolarised. Then r²SCAN relaxed it for up to about eight steps at one k-point, with the channel's inner planes held, and lined up the two sides by the potentials at their atoms. The insulator's edges are medians over 6 cells of the glass alone, which PET-MAD quenched and r²SCAN relaxed. They are from PBE0 with 1/ε∞ of exact exchange, in one snapshot of PET-MAD's zero-point and 300 K vibrations. The channel's edges are HSE06's at r²SCAN's lattice, with the valence edge raised as spin–orbit coupling raises r²SCAN's. The code is our DFT code, but for the channel's lattice and spin–orbit shift and the glass's ε∞, which are VASP's. The optical permittivity is from r²SCAN in VASP.", "check_against_measurements": {"summary": "This method failed its check, against internal photoemission from one group on 12 channels and photoemission from seven groups on silicon. Between channels, a change in the insulator's conduction edge over the channel's valence edge was 0.68 eV off (root mean square), where 0.5 was allowed and predicting no change gives 0.70. A change of insulator was 0.69 eV off for electrons, against 0.64, and 0.87 for holes, against 0.92. Without silica, both were about twice as far off as predicting no change. Against internal photoemission, the conduction edges of insulators other than silica lay 0.5 eV too low on silicon, on average, and 0.5 eV too high on germanium. Barriers for holes were 0.7 eV too high on average, and Al₂O₃'s and HfO₂'s on silicon 0.9 to 2.3 eV too high. Nine of the alloy channels weren't compared, SiGe among them. The channel's gap, which the barrier for electrons subtracts, is unchecked, as are the density, the permittivity and the bonds.", "properties": {}}, "known_limit": "Where our DFT code holds a lanthanide's 4f shell in the core, it uses pslibrary's PAW files with an added f projector. That projector was set by agreement with VASP, so a repeat in VASP isn't wholly independent.", "caveats": ["The potential feels no long-range field, and it sets where the ions near the interface end up, and so the interface's dipole. Melting eight pairs again in r²SCAN moved their mean barriers by up to 0.7 eV, and the standard errors leave that out.", "A stack has a gap if r²SCAN gives it over 0.3 eV at its one k-point. The others are averaged in, and the mean is unsound if they are the majority.", "The learned potential treated Nd as La. DFT has Nd with its 4f shell in the core, so the edges leave out any 4f levels.", "By our own rule, a cell is partly crystallised if its cations' strongest Bragg peak is over half a perfect crystal's. Glassy ones have 0.15 to 0.4 of it, and some lie between.", "The hybrid's gaps of these glasses can miss those of real films by about 2 eV either way. Silica's is 9.9 eV against a measured 8.9 (Afanas'ev and Stesmans, 2000)."], "caution": "Some of these results are doubtful; see the notes after them.", "percent_of_stacks_with_a_gap": 100.0, "channel_gap_ev": 2.221, "values": {"electron_barrier_ev": 2.502, "hole_barrier_ev": 0.229, "insulator_gap_ev": 4.953, "density_g_cm3": 6.466, "optical_permittivity": 4.085}, "standard_errors_of_sampling": {"electron_barrier_ev": 0.119, "hole_barrier_ev": 0.11, "insulator_gap_ev": 0.073, "density_g_cm3": 0.069, "optical_permittivity": 0.032}, "standard_deviation_between_stacks_ev": 0.328, "with_the_glass_edges_from": {"r2scan": {"electron_barrier_ev": 2.025, "hole_barrier_ev": -0.687}, "hse06": {"electron_barrier_ev": 2.315, "hole_barrier_ev": -0.036}, "dielectric_dependent_pbe0_at_rest": {"electron_barrier_ev": 2.638, "hole_barrier_ev": 0.328}}, "partly_crystallised_but_counted_with_the_rest": {"stacks": "5 of 10", "cells_of_the_glass": "1 of 6"}, "definitions": "The barrier for holes is the channel's valence edge less the insulator's, and that for electrons is the insulator's conduction edge less the channel's. By our own rule, the glass's valence edge passes over one filled level for every 20 anions, which in oxides usually puts it 0.2 to 0.7 eV under the highest, and with nitrogen can put it further. Its conduction edge passes over up to as many empty levels that are spread over fewer than ten atoms.", "notes_on_the_results": {"caveats": ["Half or more of this design's stacks partly crystallised, so its mean barriers aren't those of a wholly amorphous insulator."]}, "run_times": ["r²SCAN and HSE06 on the channel's crystal in our DFT code (8 atoms): 9 s on 16 vCPUs (AMD EPYC).", "melt, quench and vibrations of the glass with PET-MAD, 6 runs (95 atoms): 1,860 to 2,078 s each on 4 vCPUs (AMD EPYC).", "r²SCAN relaxation of the glass in our DFT code, 6 runs (95 atoms): 143 to 691 s each on 16 vCPUs (AMD EPYC, Intel Xeon).", "levels of the glass in our DFT code, once with HSE06 and twice with dielectric-dependent PBE0, 6 runs (95 atoms): 255 to 420 s each on 16 vCPUs (AMD EPYC, Intel Xeon).", "melt and quench of the insulator on the channel with PET-MAD, 10 runs (225 atoms): 916 to 1,256 s each on 16 vCPUs (AMD EPYC).", "r²SCAN relaxation of the stack in our DFT code, 10 runs (225 atoms): 116 to 442 s each on 16 vCPUs (AMD EPYC, Intel Xeon)."]}